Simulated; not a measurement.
{"material": "NiGa on Si(111)", "family": "metallic compounds on silicon and germanium", "design": {"semiconductor": "Si", "face": "(111)", "contact": "NiGa"}, "name": "NiGa on Si(111)", "semiconductor": "Si", "semiconductor_face": "(111)", "contact": "NiGa", "contact_structure": "CsCl type", "contact_space_group": "Pm-3m", "spin": "none, so any magnetic order is left out", "terminating_element": null, "segregated_element": null, "method": "Periodic cells of alternating semiconductor and contact, each with two interfaces and its own orientation of the contact, which takes the strain. The learned potential PET-MAD chose each cell's endings and arrangement. Our DFT code then relaxed all but the semiconductor's middle in r²SCAN (PAW, 480 eV). A barrier joins r²SCAN's Fermi level to the bulk's HSE06 band edges through the electrostatic potential in that middle, with spin–orbit coupling in the valence edge. It and the interface energy are means of the cell's two interfaces. The interface energy is against the bulk semiconductor and the strained contact, whose strain energy is the learned potential's, at the chemical potentials given, which are in the middle of any range that is left free, and against the pure element for any added atoms. That with no reservoir has each cell at the potentials that favour it least, of those that the two crystals allow. A relaxation has settled once its forces are under 0.12 eV/Å and the next step promises under 0.03 eV, or once they are under 0.35 eV/Å and two steps have gained under 0.03 eV.", "check_against_measurements": {"summary": "This method failed its comparison with measurements on such contacts. Against published barriers of 12 compound contacts on Si and Ge, half of them sputtered nitrides and most with one reading, it was 0.30 eV off (root mean square). The difference between two contacts was 0.36 eV off, which is worse than the 0.26 eV of predicting none, and had the right sign in only 7 of 18 pairs that differ by 0.2 eV or more. Three of the nitrides, including the worst miss, had an amorphous layer at the interface, which the calculation lacks, but it fails without them too. SiGe and interface energies are unchecked. So these values are this method's, and aren't known to be a real contact's.", "properties": {}}, "notes": ["every interface is clean and at 0 K; the search lets the outer 3 to 4 Å of each crystal mix, which for a reactive metal can take up most or all of the contact, as that may be only 11 Å thick", "the search is short and can miss the lowest arrangement, and the barriers have no image lowering or band bending", "the k-mesh is shifted to leave out the zone's centre, so states at a band's very edge aren't sampled; a negative barrier means that the Fermi level lies in the band, and its size is rough", "VASP supplied the band edges' small steps from the k-mesh to the true extrema, and the spin–orbit shift"], "caution": "Some of these results are doubtful; see the notes after them.", "electron_barrier_eV": 0.57, "hole_barrier_eV": 0.55, "hse06_band_gap_eV": 1.12, "interface_energy_J_per_m2": 0.43, "interface_energy_with_no_reservoir_J_per_m2": 0.85, "values_are": "means over the cells", "cells_without_a_result": 0, "barrier_standard_error_eV": 0.07, "barrier_standard_error_is": "from the 0.14 eV by which such a contact's cells usually scatter", "chemical_potentials_against_the_elements_eV": {"Si": 0.0, "Ni": -0.36, "Ga": -0.36}, "cells": [{"contact_face": "(100)", "contact_strains_percent": [-1.8, -5.5], "area_angstrom2": 76.9, "formula": "Ga40Ni54Si89", "electron_barrier_eV": 0.62, "hole_barrier_eV": 0.5, "interface_energy_J_per_m2": 0.35, "rough_electron_barriers_at_the_semiconductors_upper_and_lower_faces_from_the_field_in_its_middle_eV": [0.69, 0.55], "depth_of_the_deepest_atom_whose_bonding_differs_from_the_bulks_angstrom": 4.0, "k_mesh": [4, 4, 1], "largest_force_eV_per_angstrom": 0.068, "relaxation_settled": true, "thickest_mixed_layer_angstrom": 1.3, "contact_atoms": 94, "contact_atoms_over_3.6_angstrom_from_the_semiconductors": 51, "structure_from_the_learned_potential": {"lattice_angstrom": [[-7.693, 0.0, 0.0], [1.923, -9.993, 0.0], [0.072, 4.404, 36.801]], "species": ["Ni", "Ni", "Ni", "Ni", "Ni", "Ni", "Ni", "Ni", "Ni", "Ni", "Ga", "Ga", "Ga", "Ga", "Ga", "Ga", "Ga", "Ga", "Ga", "Ga", "Ni", "Ni", "Ni", "Ni", "Ni", "Ni", "Ni", "Ni", "Si", "Si", "Si", "Si", "Si", "Si", "Ni", "Ni", "Ni", "Ni", "Si", "Si", "Si", "Si", "Si", "Si", "Si", "Si", "Si", "Si", "Si", "Si", "Si", "Si", "Si", "Si", "Si", "Si", "Si", "Si", "Si", "Si", "Si", "Si", "Si", "Si", "Si", "Si", "Si", "Si", "Si", "Si", "Si", "Si", "Si", "Si", "Si", "Si", "Si", "Si", "Si", "Si", "Si", "Si", "Si", "Si", "Si", "Si", "Si", "Si", "Si", "Si", "Si", "Si", "Si", "Si", "Si", "Si", "Si", "Si", "Si", "Si", "Si", "Si", "Si", "Si", "Si", "Si", "Si", "Si", "Si", "Si", "Si", "Si", "Si", "Si", "Si", "Ni", "Si", "Ni", "Si", "Ni", "Ni", "Ni", "Si", "Si", "Ni", "Si", "Si", "Ni", "Ni", "Ni", "Ni", "Ni", "Ni", "Ga", "Ga", "Ga", "Ga", "Ga", "Ga", "Ga", "Ga", "Ga", "Ga", "Ni", "Ni", "Ni", "Ni", "Ni", "Ni", "Ni", "Ni", "Ni", "Ni", "Ga", "Ga", "Ga", "Ga", "Ga", "Ga", "Ga", "Ga", "Ga", "Ga", "Ni", "Ni", "Ni", "Ni", "Ni", "Ni", "Ni", "Ni", "Ni", "Ni", "Ga", "Ga", "Ga", "Ga", "Ga", "Ga", "Ga", "Ga", "Ga", "Ga"], "cartesian_positions_angstrom": [[-0.019, -7.463, -14.791], [-0.021, -3.516, -14.728], [-3.888, -7.427, -14.706], [-5.787, -5.49, -14.71], [-1.971, -5.485, -14.731], [-3.882, -3.543, -14.601], [-1.922, -1.32, -14.627], [-5.826, -1.307, -14.584], [-1.953, -9.42, -14.552], [-5.807, -9.434, -14.495], [-3.858, -1.416, -13.212], [-1.908, -3.508, -13.227], [-5.821, -7.411, -13.212], [-5.841, -3.53, -13.208], [-1.934, -7.43, -13.244], [-0.034, -1.572, -13.142], [-0.064, -5.532, -13.164], [-3.869, -5.51, -12.962], [-3.896, -9.414, -12.777], [0.018, -9.447, -12.769], [-3.866, -3.296, -11.852], [-0.023, -3.649, -11.591], [-1.861, -1.792, -11.443], [-5.827, -1.739, -11.51], [-1.633, -6.039, -11.311], [-6.204, -5.91, -11.367], [-5.736, -8.438, -11.135], [-1.844, -8.603, -11.228], [-3.831, -0.862, -10.625], [0.014, -0.731, -10.667], [-3.718, -7.438, -10.681], [-0.0, -7.378, -10.473], [-5.724, -3.868, -10.453], [-2.013, -3.938, -10.466], [-3.889, -5.312, -10.458], [-3.811, -9.649, -9.976], [0.032, -9.672, -9.97], [-3.838, -2.912, -9.493], [-5.755, -9.912, -8.378], [-1.924, -9.866, -8.36], [-3.847, -6.378, -8.356], [0.004, -6.556, -8.252], [-5.788, -3.272, -8.15], [-1.891, -3.279, -8.162], [-3.852, -8.658, -7.615], [0.015, -8.769, -7.529], [0.008, -2.098, -7.464], [-3.843, -2.042, -7.418], [-1.905, -5.48, -7.412], [-5.785, -5.475, -7.415], [0.0, -2.221, -5.104], [0.0, -8.883, -5.104], [-3.846, -2.221, -5.104], [-3.846, -8.883, -5.104], [-5.77, -5.552, -5.104], [-1.923, -5.552, -5.104], [-5.77, -1.11, -4.318], [-5.77, -7.773, -4.318], [-1.923, -1.11, -4.318], [-1.923, -7.773, -4.318], [-3.846, -4.442, -4.318], [0.0, -4.442, -4.318], [-5.77, -1.11, -1.963], [-5.77, -7.773, -1.963], [-1.923, -1.11, -1.963], [-1.923, -7.773, -1.963], [-3.846, -4.442, -1.963], [0.0, -4.442, -1.963], [-3.846, 0.0, -1.178], [-3.846, -6.662, -1.178], [0.0, 0.0, -1.178], [0.0, -6.662, -1.178], [-1.923, -3.331, -1.178], [-5.77, -3.331, -1.178], [-3.846, 0.0, 1.178], [-3.846, -6.662, 1.178], [0.0, 0.0, 1.178], [0.0, -6.662, 1.178], [-1.923, -3.331, 1.178], [-5.77, -3.331, 1.178], [0.0, -8.883, 1.963], [-1.923, -5.552, 1.963], [-3.846, -8.883, 1.963], [-5.77, -5.552, 1.963], [0.0, -2.221, 1.963], [-3.846, -2.221, 1.963], [0.0, -8.883, 4.318], [-1.923, -5.552, 4.318], [-3.846, -8.883, 4.318], [-5.77, -5.552, 4.318], [0.0, -2.221, 4.318], [-3.846, -2.221, 4.318], [-5.77, -7.773, 5.104], [0.0, -4.442, 5.104], [-1.923, -7.773, 5.104], [-3.846, -4.442, 5.104], [-5.77, -1.11, 5.104], [-1.923, -1.11, 5.104], [-5.763, -1.144, 7.434], [-1.928, -7.778, 7.44], [-5.769, -7.748, 7.477], [-3.851, -4.424, 7.483], [-1.938, -1.138, 7.471], [-0.013, -4.428, 7.487], [-7.681, -0.01, 8.126], [-3.87, -0.006, 8.218], [-3.819, -6.652, 8.245], [-0.032, -6.661, 8.248], [-5.779, -3.33, 8.309], [-1.935, -3.346, 8.356], [-7.651, -0.118, 10.44], [-3.94, -0.044, 10.57], [-0.251, -6.573, 10.593], [-3.614, -6.572, 10.593], [-5.789, -3.294, 10.702], [-1.972, -1.292, 10.774], [-1.948, -3.646, 10.746], [-5.825, -7.877, 11.096], [-5.775, -5.681, 11.33], [-5.827, -1.138, 11.519], [-1.887, -7.975, 11.583], [0.087, -4.409, 11.658], [0.044, -9.146, 11.734], [-3.912, -8.906, 11.696], [-3.961, -4.366, 11.69], [-0.169, -2.18, 11.915], [-3.743, -2.128, 11.985], [-1.943, -5.641, 11.902], [0.172, -6.972, 12.872], [-4.02, -6.935, 12.91], [-1.836, -1.073, 13.208], [-5.705, -9.209, 13.177], [-5.765, -5.069, 13.425], [-1.916, -7.073, 14.113], [-0.24, -4.895, 14.165], [-3.588, -4.878, 14.189], [-3.877, -1.074, 14.426], [-3.732, -9.061, 14.442], [0.154, -1.185, 14.502], [-0.042, -9.019, 14.471], [-5.708, -3.057, 14.539], [-1.893, -2.972, 14.576], [-5.758, -7.118, 14.567], [-0.118, -6.943, 15.792], [-3.706, -6.958, 15.826], [-1.906, -9.004, 15.973], [-1.901, -5.003, 15.969], [-5.677, -1.086, 16.05], [-5.705, -9.11, 15.965], [-1.895, -0.996, 16.03], [-5.741, -5.074, 16.021], [-3.802, -3.054, 16.095], [0.043, -3.091, 16.095], [-5.727, -3.073, 17.568], [-3.819, -8.988, 17.505], [0.033, -1.035, 17.542], [-1.879, -3.025, 17.569], [-3.807, -5.088, 17.496], [-5.738, -7.076, 17.436], [0.053, -8.98, 17.491], [-3.777, -1.021, 17.557], [0.024, -5.1, 17.502], [-1.89, -7.027, 17.494], [0.042, -3.083, 19.063], [-5.728, -8.982, 19.09], [-1.876, -0.994, 19.089], [-3.802, -3.087, 19.061], [-5.729, -5.123, 18.996], [0.035, -7.037, 19.118], [-1.881, -8.978, 19.027], [-5.719, -1.012, 19.018], [-1.895, -5.087, 19.049], [-3.804, -7.028, 19.111], [-5.715, -3.087, 20.551], [-3.774, -9.013, 20.617], [0.059, -1.052, 20.549], [-1.893, -3.075, 20.564], [-3.82, -5.034, 20.632], [-5.718, -7.019, 20.649], [0.012, -9.005, 20.627], [-3.817, -1.034, 20.556], [0.05, -5.047, 20.605], [-1.891, -7.038, 20.676]]}, "structure_relaxed_in_r2scan": {"lattice_angstrom": [[-7.693, 0.0, 0.0], [1.923, -9.993, 0.0], [0.064, 4.41, 36.787]], "species": ["Ni", "Ni", "Ni", "Ni", "Ni", "Ni", "Ni", "Ni", "Ni", "Ni", "Ga", "Ga", "Ga", "Ga", "Ga", "Ga", "Ga", "Ga", "Ga", "Ga", "Ni", "Ni", "Ni", "Ni", "Ni", "Ni", "Ni", "Ni", "Si", "Si", "Si", "Si", "Si", "Si", "Ni", "Ni", "Ni", "Ni", "Si", "Si", "Si", "Si", "Si", "Si", "Si", "Si", "Si", "Si", "Si", "Si", "Si", "Si", "Si", "Si", "Si", "Si", "Si", "Si", "Si", "Si", "Si", "Si", "Si", "Si", "Si", "Si", "Si", "Si", "Si", "Si", "Si", "Si", "Si", "Si", "Si", "Si", "Si", "Si", "Si", "Si", "Si", "Si", "Si", "Si", "Si", "Si", "Si", "Si", "Si", "Si", "Si", "Si", "Si", "Si", "Si", "Si", "Si", "Si", "Si", "Si", "Si", "Si", "Si", "Si", "Si", "Si", "Si", "Si", "Si", "Si", "Si", "Si", "Si", "Si", "Si", "Ni", "Si", "Ni", "Si", "Ni", "Ni", "Ni", "Si", "Si", "Ni", "Si", "Si", "Ni", "Ni", "Ni", "Ni", "Ni", "Ni", "Ga", "Ga", "Ga", "Ga", "Ga", "Ga", "Ga", "Ga", "Ga", "Ga", "Ni", "Ni", "Ni", "Ni", "Ni", "Ni", "Ni", "Ni", "Ni", "Ni", "Ga", "Ga", "Ga", "Ga", "Ga", "Ga", "Ga", "Ga", "Ga", "Ga", "Ni", "Ni", "Ni", "Ni", "Ni", "Ni", "Ni", "Ni", "Ni", "Ni", "Ga", "Ga", "Ga", "Ga", "Ga", "Ga", "Ga", "Ga", "Ga", "Ga"], "cartesian_positions_angstrom": [[-0.016, -7.506, -14.759], [-0.017, -3.496, -14.761], [-3.88, -7.468, -14.671], [-5.785, -5.519, -14.65], [-1.969, -5.514, -14.7], [-3.886, -3.52, -14.573], [-1.922, -1.321, -14.63], [-5.809, -1.332, -14.6], [-1.942, -9.399, -14.544], [-5.793, -9.416, -14.493], [-3.857, -1.391, -13.208], [-1.899, -3.512, -13.213], [-5.811, -7.414, -13.181], [-5.847, -3.54, -13.181], [-1.929, -7.429, -13.208], [-0.024, -1.557, -13.173], [-0.072, -5.492, -13.137], [-3.865, -5.49, -12.951], [-3.892, -9.411, -12.797], [0.031, -9.441, -12.78], [-3.86, -3.233, -11.804], [-0.019, -3.537, -11.526], [-1.862, -1.706, -11.536], [-5.834, -1.673, -11.565], [-1.631, -6.055, -11.299], [-6.206, -5.898, -11.389], [-5.738, -8.482, -11.108], [-1.849, -8.681, -11.207], [-3.842, -0.957, -10.569], [0.008, -0.78, -10.651], [-3.715, -7.456, -10.682], [0.006, -7.387, -10.485], [-5.709, -3.857, -10.45], [-2.023, -3.914, -10.478], [-3.888, -5.319, -10.482], [-3.815, -9.648, -9.918], [0.026, -9.678, -9.908], [-3.841, -2.973, -9.418], [-5.749, -9.895, -8.378], [-1.928, -9.834, -8.344], [-3.858, -6.349, -8.356], [-0.009, -6.532, -8.255], [-5.806, -3.255, -8.15], [-1.881, -3.257, -8.171], [-3.852, -8.622, -7.605], [0.016, -8.747, -7.526], [0.006, -2.074, -7.458], [-3.85, -2.005, -7.411], [-1.914, -5.457, -7.416], [-5.798, -5.457, -7.42], [0.0, -2.221, -5.104], [0.0, -8.883, -5.104], [-3.846, -2.221, -5.104], [-3.846, -8.883, -5.104], [-5.77, -5.552, -5.104], [-1.923, -5.552, -5.104], [-5.77, -1.11, -4.318], [-5.77, -7.773, -4.318], [-1.923, -1.11, -4.318], [-1.923, -7.773, -4.318], [-3.846, -4.442, -4.318], [0.0, -4.442, -4.318], [-5.77, -1.11, -1.963], [-5.77, -7.773, -1.963], [-1.923, -1.11, -1.963], [-1.923, -7.773, -1.963], [-3.846, -4.442, -1.963], [0.0, -4.442, -1.963], [-3.846, 0.0, -1.178], [-3.846, -6.662, -1.178], [0.0, 0.0, -1.178], [0.0, -6.662, -1.178], [-1.923, -3.331, -1.178], [-5.77, -3.331, -1.178], [-3.846, 0.0, 1.178], [-3.846, -6.662, 1.178], [0.0, 0.0, 1.178], [0.0, -6.662, 1.178], [-1.923, -3.331, 1.178], [-5.77, -3.331, 1.178], [0.0, -8.883, 1.963], [-1.923, -5.552, 1.963], [-3.846, -8.883, 1.963], [-5.77, -5.552, 1.963], [0.0, -2.221, 1.963], [-3.846, -2.221, 1.963], [0.0, -8.883, 4.318], [-1.923, -5.552, 4.318], [-3.846, -8.883, 4.318], [-5.77, -5.552, 4.318], [0.0, -2.221, 4.318], [-3.846, -2.221, 4.318], [-5.77, -7.773, 5.104], [0.0, -4.442, 5.104], [-1.923, -7.773, 5.104], [-3.846, -4.442, 5.104], [-5.77, -1.11, 5.104], [-1.923, -1.11, 5.104], [-5.757, -1.14, 7.434], [-1.928, -7.772, 7.436], [-5.77, -7.739, 7.475], [-3.85, -4.421, 7.485], [-1.941, -1.132, 7.478], [-0.01, -4.423, 7.486], [-7.677, -0.002, 8.119], [-3.871, 0.008, 8.232], [-3.819, -6.652, 8.247], [-0.034, -6.658, 8.249], [-5.778, -3.324, 8.316], [-1.933, -3.341, 8.358], [-7.652, -0.104, 10.435], [-3.944, -0.041, 10.59], [-0.249, -6.579, 10.582], [-3.609, -6.568, 10.581], [-5.778, -3.278, 10.71], [-1.973, -1.285, 10.781], [-1.948, -3.642, 10.749], [-5.827, -7.857, 11.16], [-5.774, -5.657, 11.308], [-5.844, -1.129, 11.583], [-1.884, -7.979, 11.643], [0.09, -4.392, 11.682], [0.053, -9.148, 11.761], [-3.914, -8.893, 11.708], [-3.953, -4.365, 11.71], [-0.169, -2.158, 11.913], [-3.753, -2.118, 11.992], [-1.932, -5.643, 11.876], [0.163, -6.948, 12.856], [-3.998, -6.908, 12.886], [-1.828, -1.072, 13.219], [-5.68, -9.261, 13.186], [-5.762, -5.081, 13.416], [-1.914, -7.036, 14.144], [-0.222, -4.882, 14.179], [-3.596, -4.868, 14.198], [-3.884, -1.092, 14.409], [-3.716, -9.027, 14.449], [0.162, -1.21, 14.497], [-0.049, -9.001, 14.456], [-5.707, -3.072, 14.578], [-1.886, -2.976, 14.606], [-5.751, -7.135, 14.55], [-0.106, -6.944, 15.792], [-3.714, -6.954, 15.845], [-1.902, -9.045, 15.986], [-1.904, -5.002, 15.949], [-5.671, -1.087, 16.026], [-5.695, -9.146, 15.951], [-1.899, -0.969, 15.99], [-5.737, -5.099, 16.021], [-3.796, -3.048, 16.104], [0.048, -3.074, 16.108], [-5.724, -3.073, 17.565], [-3.826, -9.008, 17.506], [0.024, -1.038, 17.549], [-1.877, -3.02, 17.568], [-3.802, -5.073, 17.486], [-5.74, -7.096, 17.439], [0.067, -9.0, 17.493], [-3.77, -1.03, 17.556], [0.021, -5.092, 17.484], [-1.882, -7.034, 17.477], [0.044, -3.075, 19.056], [-5.727, -8.997, 19.108], [-1.883, -1.01, 19.155], [-3.806, -3.076, 19.051], [-5.729, -5.135, 18.974], [0.035, -7.041, 19.091], [-1.88, -8.987, 18.984], [-5.717, -1.024, 19.042], [-1.892, -5.094, 19.033], [-3.801, -7.027, 19.078], [-5.714, -3.094, 20.551], [-3.76, -9.016, 20.605], [0.067, -1.069, 20.58], [-1.898, -3.088, 20.559], [-3.818, -5.038, 20.615], [-5.718, -7.007, 20.618], [-0.008, -9.001, 20.621], [-3.831, -1.038, 20.591], [0.054, -5.051, 20.582], [-1.889, -7.034, 20.644]]}}, {"contact_face": "(100)", "contact_strains_percent": [6.4, -3.1], "area_angstrom2": 102.5, "formula": "Ga48Ni62Si123", "electron_barrier_eV": 0.59, "hole_barrier_eV": 0.53, "interface_energy_J_per_m2": 0.5, "rough_electron_barriers_at_the_semiconductors_upper_and_lower_faces_from_the_field_in_its_middle_eV": [0.53, 0.64], "depth_of_the_deepest_atom_whose_bonding_differs_from_the_bulks_angstrom": 3.9, "k_mesh": [4, 2, 1], "largest_force_eV_per_angstrom": 0.078, "relaxation_settled": true, "thickest_mixed_layer_angstrom": 1.6, "contact_atoms": 110, "contact_atoms_over_3.6_angstrom_from_the_semiconductors": 60, "structure_from_the_learned_potential": {"lattice_angstrom": [[0.0, 6.662, 0.0], [-15.386, 0.0, 0.0], [-6.218, -0.799, 36.365]], "species": ["Ni", "Ni", "Ni", "Ni", "Ni", "Ni", "Ni", "Ni", "Ni", "Ni", "Ni", "Ni", "Ga", "Ga", "Ga", "Ga", "Ga", "Ga", "Ga", "Ga", "Ga", "Ga", "Ga", "Ga", "Ni", "Ni", "Ni", "Si", "Ni", "Si", "Si", "Si", "Si", "Ni", "Ni", "Ni", "Ni", "Si", "Ni", "Ni", "Ni", "Ni", "Si", "Si", "Si", "Si", "Si", "Si", "Si", "Si", "Ni", "Si", "Si", "Si", "Si", "Si", "Si", "Si", "Si", "Si", "Si", "Si", "Si", "Si", "Si", "Si", "Si", "Si", "Si", "Si", "Si", "Si", "Si", "Si", "Si", "Si", "Si", "Si", "Si", "Si", "Si", "Si", "Si", "Si", "Si", "Si", "Si", "Si", "Si", "Si", "Si", "Si", "Si", "Si", "Si", "Si", "Si", "Si", "Si", "Si", "Si", "Si", "Si", "Si", "Si", "Si", "Si", "Si", "Si", "Si", "Si", "Si", "Si", "Si", "Si", "Si", "Si", "Si", "Si", "Si", "Si", "Si", "Si", "Si", "Si", "Si", "Si", "Si", "Si", "Si", "Si", "Si", "Si", "Si", "Si", "Si", "Si", "Si", "Si", "Si", "Si", "Si", "Si", "Si", "Si", "Si", "Si", "Ni", "Si", "Si", "Si", "Si", "Si", "Si", "Si", "Si", "Ni", "Ni", "Si", "Si", "Si", "Ni", "Si", "Ni", "Si", "Ni", "Ni", "Ni", "Ni", "Ni", "Ni", "Ni", "Ni", "Ga", "Ga", "Ga", "Ga", "Ga", "Ga", "Ga", "Ga", "Ga", "Ga", "Ga", "Ga", "Ni", "Ni", "Ni", "Ni", "Ni", "Ni", "Ni", "Ni", "Ni", "Ni", "Ni", "Ni", "Ga", "Ga", "Ga", "Ga", "Ga", "Ga", "Ga", "Ga", "Ga", "Ga", "Ga", "Ga", "Ni", "Ni", "Ni", "Ni", "Ni", "Ni", "Ni", "Ni", "Ni", "Ni", "Ni", "Ni", "Ga", "Ga", "Ga", "Ga", "Ga", "Ga", "Ga", "Ga", "Ga", "Ga", "Ga", "Ga"], "cartesian_positions_angstrom": [[-6.421, 6.63, -15.617], [-12.605, 0.547, -15.569], [-8.858, 5.662, -15.569], [-7.67, 2.761, -15.511], [-14.002, 3.311, -15.471], [-11.355, 4.559, -15.522], [-10.089, 1.64, -15.521], [-3.781, 0.857, -15.4], [-5.136, 3.798, -15.403], [-15.274, 6.134, -15.39], [-1.312, 2.227, -15.345], [-2.516, 4.828, -15.338], [-5.71, 1.654, -14.194], [-11.974, 2.403, -14.205], [-7.034, 4.854, -14.151], [-1.842, 0.189, -14.064], [-13.353, 5.405, -14.118], [-9.447, 3.74, -13.994], [-8.295, 1.014, -13.846], [-0.491, 4.077, -13.83], [-14.651, 1.31, -13.832], [-10.647, 6.478, -13.856], [-4.436, 5.644, -13.769], [-3.24, 2.936, -13.755], [-11.488, 4.406, -12.934], [-13.706, 3.305, -12.852], [-5.587, 3.472, -12.812], [-1.82, 5.498, -11.867], [-9.709, 1.146, -11.764], [-1.949, 1.155, -11.749], [-7.661, 4.464, -11.768], [-5.739, 1.164, -11.701], [-11.602, 2.393, -11.671], [-9.667, 5.387, -11.595], [-7.604, 2.257, -11.531], [-5.798, 5.642, -11.538], [-3.701, 4.534, -11.537], [-13.258, 5.393, -11.576], [-13.366, 1.0, -11.519], [-0.072, 2.14, -11.477], [-15.342, 4.522, -11.387], [-3.807, 2.186, -11.36], [-7.858, 0.053, -10.747], [-9.523, 3.239, -10.68], [-11.384, 6.684, -10.665], [-15.28, 6.692, -10.618], [-3.875, 6.624, -10.603], [-1.878, 3.359, -10.59], [-5.648, 3.44, -10.529], [-13.656, 3.135, -10.458], [-11.599, 4.314, -10.391], [-7.699, 6.67, -8.344], [-9.608, 3.322, -8.295], [-11.512, 6.676, -8.286], [-15.38, 6.668, -8.254], [-3.834, 6.666, -8.244], [-1.914, 3.342, -8.233], [-5.778, 3.346, -8.198], [-13.452, 3.325, -8.149], [-11.508, 4.457, -7.474], [-5.78, 1.101, -7.483], [-7.71, 4.472, -7.477], [-9.595, 1.108, -7.472], [-1.915, 1.12, -7.462], [-13.446, 1.084, -7.453], [-3.839, 4.447, -7.448], [-0.002, 4.457, -7.444], [-5.77, 1.11, -5.104], [-7.693, 4.442, -5.104], [-1.923, 1.11, -5.104], [-3.846, 4.442, -5.104], [-13.462, 1.11, -5.104], [0.0, 4.442, -5.104], [-9.616, 1.11, -5.104], [-11.539, 4.442, -5.104], [-3.846, 2.221, -4.318], [-5.77, 5.552, -4.318], [0.0, 2.221, -4.318], [-1.923, 5.552, -4.318], [-11.539, 2.221, -4.318], [-13.462, 5.552, -4.318], [-7.693, 2.221, -4.318], [-9.616, 5.552, -4.318], [-3.846, 2.221, -1.963], [-5.77, 5.552, -1.963], [0.0, 2.221, -1.963], [-1.923, 5.552, -1.963], [-11.539, 2.221, -1.963], [-13.462, 5.552, -1.963], [-7.693, 2.221, -1.963], [-9.616, 5.552, -1.963], [-1.923, 3.331, -1.178], [-3.846, 0.0, -1.178], [-13.462, 3.331, -1.178], [0.0, 6.662, -1.178], [-9.616, 3.331, -1.178], [-11.539, 6.662, -1.178], [-5.77, 3.331, -1.178], [-7.693, 6.662, -1.178], [-1.923, 3.331, 1.178], [-3.846, 6.662, 1.178], [-13.462, 3.331, 1.178], [0.0, 6.662, 1.178], [-9.616, 3.331, 1.178], [-11.539, 6.662, 1.178], [-5.77, 3.331, 1.178], [-7.693, 6.662, 1.178], [0.0, 4.442, 1.963], [-1.923, 1.11, 1.963], [-11.539, 4.442, 1.963], [-13.462, 1.11, 1.963], [-7.693, 4.442, 1.963], [-9.616, 1.11, 1.963], [-3.846, 4.442, 1.963], [-5.77, 1.11, 1.963], [0.0, 4.442, 4.318], [-1.923, 1.11, 4.318], [-11.539, 4.442, 4.318], [-13.462, 1.11, 4.318], [-7.693, 4.442, 4.318], [-9.616, 1.11, 4.318], [-3.846, 4.442, 4.318], [-5.77, 1.11, 4.318], [-13.462, 5.552, 5.104], [0.0, 2.221, 5.104], [-9.616, 5.552, 5.104], [-11.539, 2.221, 5.104], [-5.77, 5.552, 5.104], [-7.693, 2.221, 5.104], [-1.923, 5.552, 5.104], [-3.846, 2.221, 5.104], [-9.607, 5.534, 7.421], [-13.5, 5.529, 7.44], [-7.732, 2.22, 7.449], [-1.913, 5.511, 7.466], [-3.812, 2.234, 7.476], [-15.376, 2.166, 7.476], [-5.818, 5.563, 7.497], [-11.535, 2.199, 7.489], [-11.543, 6.605, 8.109], [-3.849, 6.654, 8.187], [-5.79, 3.308, 8.206], [-7.761, 0.035, 8.281], [-13.473, 3.331, 8.269], [-15.397, 6.618, 8.304], [-9.632, 3.358, 8.304], [-1.861, 3.304, 8.347], [-11.632, 2.778, 9.945], [-11.35, 6.568, 10.403], [-3.584, 0.228, 10.481], [-5.902, 3.18, 10.534], [-8.192, 0.327, 10.595], [-13.757, 3.602, 10.611], [-0.23, 6.48, 10.676], [-1.365, 3.114, 10.704], [-9.552, 3.387, 10.7], [-2.095, 5.349, 11.218], [-13.478, 5.984, 11.344], [-5.961, 0.761, 11.582], [-4.16, 4.448, 11.547], [-7.586, 4.627, 11.594], [-4.141, 2.127, 11.585], [-11.659, 4.493, 11.572], [-10.128, 1.393, 11.6], [-12.618, 1.482, 11.578], [-9.622, 5.542, 11.614], [-14.861, 1.806, 11.57], [-1.861, 1.131, 11.684], [-7.747, 2.327, 11.689], [-15.297, 4.422, 12.056], [-3.851, 6.47, 12.735], [-2.318, 3.491, 12.728], [-5.999, 5.412, 12.902], [-14.366, 0.099, 13.56], [-1.661, 5.674, 13.655], [-13.147, 4.008, 13.689], [-9.263, 2.197, 13.783], [-8.135, 6.03, 13.89], [-0.274, 2.674, 13.762], [-6.843, 3.286, 13.904], [-10.557, 4.945, 13.858], [-11.713, 1.178, 13.826], [-2.991, 1.653, 13.957], [-5.621, 0.748, 14.115], [-4.207, 4.326, 14.088], [-15.093, 4.874, 15.0], [-0.881, 0.795, 15.216], [-12.471, 5.917, 15.223], [-13.71, 1.971, 15.212], [-9.938, 0.239, 15.332], [-2.216, 3.614, 15.309], [-7.539, 1.377, 15.45], [-11.256, 3.09, 15.322], [-3.621, 6.422, 15.384], [-6.194, 5.19, 15.461], [-8.762, 4.069, 15.433], [-4.987, 2.519, 15.548], [-11.879, 1.115, 16.679], [-10.643, 4.992, 16.728], [-9.402, 2.164, 16.784], [-14.409, 0.018, 16.588], [-13.198, 3.965, 16.566], [-2.916, 1.7, 16.687], [-1.601, 5.589, 16.601], [-0.289, 2.832, 16.546], [-5.551, 0.529, 16.829], [-4.19, 4.46, 16.782], [-8.087, 6.047, 16.788], [-6.864, 3.315, 16.849], [-12.552, 5.827, 18.066], [-11.296, 3.036, 18.111], [-10.006, 0.203, 18.188], [-15.063, 4.748, 18.005], [-13.838, 2.018, 17.988], [-3.524, 6.429, 18.086], [-2.187, 3.637, 18.024], [-0.965, 0.907, 17.999], [-6.151, 5.265, 18.215], [-4.895, 2.52, 18.197], [-8.765, 4.096, 18.203], [-7.49, 1.358, 18.224], [-11.937, 1.116, 19.472], [-10.655, 4.894, 19.576], [-9.423, 2.142, 19.633], [-14.469, 0.082, 19.39], [-13.203, 3.869, 19.442], [-2.881, 1.748, 19.467], [-1.578, 5.613, 19.41], [-0.34, 2.834, 19.465], [-5.504, 0.583, 19.601], [-4.17, 4.462, 19.509], [-8.071, 6.042, 19.585], [-6.806, 3.331, 19.637]]}, "structure_relaxed_in_r2scan": {"lattice_angstrom": [[0.0, 6.662, 0.0], [-15.386, 0.0, 0.0], [-6.224, -0.798, 36.344]], "species": ["Ni", "Ni", "Ni", "Ni", "Ni", "Ni", "Ni", "Ni", "Ni", "Ni", "Ni", "Ni", "Ga", "Ga", "Ga", "Ga", "Ga", "Ga", "Ga", "Ga", "Ga", "Ga", "Ga", "Ga", "Ni", "Ni", "Ni", "Si", "Ni", "Si", "Si", "Si", "Si", "Ni", "Ni", "Ni", "Ni", "Si", "Ni", "Ni", "Ni", "Ni", "Si", "Si", "Si", "Si", "Si", "Si", "Si", "Si", "Ni", "Si", "Si", "Si", "Si", "Si", "Si", "Si", "Si", "Si", "Si", "Si", "Si", "Si", "Si", "Si", "Si", "Si", "Si", "Si", "Si", "Si", "Si", "Si", "Si", "Si", "Si", "Si", "Si", "Si", "Si", "Si", "Si", "Si", "Si", "Si", "Si", "Si", "Si", "Si", "Si", "Si", "Si", "Si", "Si", "Si", "Si", "Si", "Si", "Si", "Si", "Si", "Si", "Si", "Si", "Si", "Si", "Si", "Si", "Si", "Si", "Si", "Si", "Si", "Si", "Si", "Si", "Si", "Si", "Si", "Si", "Si", "Si", "Si", "Si", "Si", "Si", "Si", "Si", "Si", "Si", "Si", "Si", "Si", "Si", "Si", "Si", "Si", "Si", "Si", "Si", "Si", "Si", "Si", "Si", "Si", "Si", "Ni", "Si", "Si", "Si", "Si", "Si", "Si", "Si", "Si", "Ni", "Ni", "Si", "Si", "Si", "Ni", "Si", "Ni", "Si", "Ni", "Ni", "Ni", "Ni", "Ni", "Ni", "Ni", "Ni", "Ga", "Ga", "Ga", "Ga", "Ga", "Ga", "Ga", "Ga", "Ga", "Ga", "Ga", "Ga", "Ni", "Ni", "Ni", "Ni", "Ni", "Ni", "Ni", "Ni", "Ni", "Ni", "Ni", "Ni", "Ga", "Ga", "Ga", "Ga", "Ga", "Ga", "Ga", "Ga", "Ga", "Ga", "Ga", "Ga", "Ni", "Ni", "Ni", "Ni", "Ni", "Ni", "Ni", "Ni", "Ni", "Ni", "Ni", "Ni", "Ga", "Ga", "Ga", "Ga", "Ga", "Ga", "Ga", "Ga", "Ga", "Ga", "Ga", "Ga"], "cartesian_positions_angstrom": [[-6.458, 6.641, -15.64], [-12.576, 0.552, -15.56], [-8.851, 5.708, -15.537], [-7.648, 2.727, -15.55], [-13.995, 3.354, -15.465], [-11.358, 4.615, -15.489], [-10.079, 1.636, -15.513], [-3.774, 0.819, -15.379], [-5.169, 3.797, -15.405], [-15.257, 6.134, -15.386], [-1.366, 2.283, -15.31], [-2.513, 4.812, -15.286], [-5.713, 1.622, -14.192], [-11.97, 2.432, -14.209], [-7.041, 4.835, -14.156], [-1.815, 0.215, -14.056], [-13.326, 5.437, -14.07], [-9.453, 3.739, -14.088], [-8.307, 1.056, -13.859], [-0.453, 4.093, -13.815], [-14.64, 1.326, -13.856], [-10.636, 6.481, -13.874], [-4.434, 5.62, -13.778], [-3.276, 2.904, -13.745], [-11.43, 4.393, -12.91], [-13.674, 3.302, -12.827], [-5.619, 3.446, -12.804], [-1.797, 5.495, -11.882], [-9.733, 1.132, -11.792], [-1.959, 1.147, -11.738], [-7.648, 4.461, -11.758], [-5.748, 1.184, -11.694], [-11.619, 2.393, -11.65], [-9.638, 5.409, -11.595], [-7.624, 2.255, -11.512], [-5.788, 5.648, -11.581], [-3.684, 4.534, -11.561], [-13.246, 5.366, -11.55], [-13.373, 0.981, -11.561], [-0.073, 2.133, -11.487], [-15.331, 4.515, -11.381], [-3.81, 2.185, -11.333], [-7.824, 0.046, -10.728], [-9.529, 3.238, -10.68], [-11.403, 6.682, -10.651], [-15.298, 6.686, -10.609], [-3.875, 6.618, -10.603], [-1.873, 3.361, -10.588], [-5.628, 3.447, -10.517], [-13.675, 3.126, -10.43], [-11.59, 4.299, -10.364], [-7.703, 6.664, -8.342], [-9.619, 3.315, -8.298], [-11.529, 6.686, -8.278], [-15.394, 6.661, -8.253], [-3.83, 6.668, -8.245], [-1.924, 3.34, -8.238], [-5.785, 3.349, -8.201], [-13.475, 3.317, -8.134], [-11.522, 4.451, -7.483], [-5.783, 1.1, -7.488], [-7.719, 4.462, -7.478], [-9.601, 1.102, -7.471], [-1.918, 1.12, -7.46], [-13.464, 1.079, -7.445], [-3.844, 4.448, -7.45], [-0.019, 4.452, -7.439], [-5.77, 1.11, -5.104], [-7.693, 4.442, -5.104], [-1.923, 1.11, -5.104], [-3.846, 4.442, -5.104], [-13.462, 1.11, -5.104], [0.0, 4.442, -5.104], [-9.616, 1.11, -5.104], [-11.539, 4.442, -5.104], [-3.846, 2.221, -4.318], [-5.77, 5.552, -4.318], [0.0, 2.221, -4.318], [-1.923, 5.552, -4.318], [-11.539, 2.221, -4.318], [-13.462, 5.552, -4.318], [-7.693, 2.221, -4.318], [-9.616, 5.552, -4.318], [-3.846, 2.221, -1.963], [-5.77, 5.552, -1.963], [0.0, 2.221, -1.963], [-1.923, 5.552, -1.963], [-11.539, 2.221, -1.963], [-13.462, 5.552, -1.963], [-7.693, 2.221, -1.963], [-9.616, 5.552, -1.963], [-1.923, 3.331, -1.178], [-3.846, 0.0, -1.178], [-13.462, 3.331, -1.178], [0.0, 6.662, -1.178], [-9.616, 3.331, -1.178], [-11.539, 6.662, -1.178], [-5.77, 3.331, -1.178], [-7.693, 6.662, -1.178], [-1.923, 3.331, 1.178], [-3.846, 6.662, 1.178], [-13.462, 3.331, 1.178], [0.0, 6.662, 1.178], [-9.616, 3.331, 1.178], [-11.539, 6.662, 1.178], [-5.77, 3.331, 1.178], [-7.693, 6.662, 1.178], [0.0, 4.442, 1.963], [-1.923, 1.11, 1.963], [-11.539, 4.442, 1.963], [-13.462, 1.11, 1.963], [-7.693, 4.442, 1.963], [-9.616, 1.11, 1.963], [-3.846, 4.442, 1.963], [-5.77, 1.11, 1.963], [0.0, 4.442, 4.318], [-1.923, 1.11, 4.318], [-11.539, 4.442, 4.318], [-13.462, 1.11, 4.318], [-7.693, 4.442, 4.318], [-9.616, 1.11, 4.318], [-3.846, 4.442, 4.318], [-5.77, 1.11, 4.318], [-13.462, 5.552, 5.104], [0.0, 2.221, 5.104], [-9.616, 5.552, 5.104], [-11.539, 2.221, 5.104], [-5.77, 5.552, 5.104], [-7.693, 2.221, 5.104], [-1.923, 5.552, 5.104], [-3.846, 2.221, 5.104], [-9.6, 5.521, 7.426], [-13.494, 5.524, 7.445], [-7.726, 2.21, 7.442], [-1.9, 5.515, 7.465], [-3.798, 2.233, 7.473], [-15.366, 2.169, 7.478], [-5.81, 5.556, 7.498], [-11.522, 2.193, 7.491], [-11.532, 6.592, 8.118], [-3.838, 6.653, 8.175], [-5.783, 3.288, 8.189], [-7.751, 0.025, 8.282], [-13.468, 3.33, 8.283], [-15.391, 6.616, 8.31], [-9.612, 3.344, 8.324], [-1.849, 3.311, 8.352], [-11.651, 2.802, 9.96], [-11.348, 6.554, 10.414], [-3.593, 0.252, 10.464], [-5.878, 3.163, 10.506], [-8.156, 0.308, 10.598], [-13.772, 3.591, 10.634], [-0.231, 6.494, 10.685], [-1.341, 3.121, 10.707], [-9.533, 3.344, 10.719], [-2.116, 5.366, 11.199], [-13.476, 5.987, 11.379], [-5.927, 0.675, 11.532], [-4.186, 4.458, 11.538], [-7.546, 4.588, 11.608], [-4.193, 2.116, 11.667], [-11.648, 4.492, 11.561], [-10.084, 1.326, 11.63], [-12.6, 1.482, 11.583], [-9.595, 5.503, 11.619], [-14.843, 1.805, 11.639], [-1.862, 1.142, 11.686], [-7.729, 2.297, 11.71], [-15.313, 4.46, 12.058], [-3.852, 6.473, 12.719], [-2.327, 3.487, 12.699], [-6.017, 5.405, 12.959], [-14.383, 0.1, 13.567], [-1.686, 5.659, 13.645], [-13.159, 4.075, 13.676], [-9.252, 2.218, 13.796], [-8.122, 6.021, 13.928], [-0.311, 2.698, 13.775], [-6.85, 3.299, 13.925], [-10.534, 4.972, 13.857], [-11.69, 1.177, 13.814], [-2.994, 1.658, 13.968], [-5.624, 0.774, 14.082], [-4.217, 4.321, 14.073], [-15.118, 4.884, 14.949], [-0.877, 0.776, 15.177], [-12.452, 5.943, 15.228], [-13.711, 1.972, 15.144], [-9.93, 0.26, 15.308], [-2.232, 3.632, 15.287], [-7.542, 1.386, 15.451], [-11.288, 3.113, 15.287], [-3.626, 6.408, 15.379], [-6.161, 5.201, 15.51], [-8.783, 4.056, 15.439], [-5.012, 2.539, 15.538], [-11.89, 1.134, 16.67], [-10.637, 5.004, 16.716], [-9.41, 2.156, 16.8], [-14.422, 0.029, 16.56], [-13.219, 3.964, 16.523], [-2.929, 1.704, 16.669], [-1.609, 5.592, 16.599], [-0.312, 2.823, 16.51], [-5.548, 0.548, 16.826], [-4.173, 4.456, 16.783], [-8.083, 6.05, 16.79], [-6.875, 3.328, 16.853], [-12.554, 5.811, 18.025], [-11.324, 3.053, 18.08], [-9.989, 0.183, 18.212], [-15.064, 4.731, 17.968], [-13.868, 2.05, 17.969], [-3.53, 6.446, 18.09], [-2.179, 3.622, 18.011], [-0.988, 0.925, 17.996], [-6.142, 5.278, 18.224], [-4.905, 2.528, 18.19], [-8.777, 4.106, 18.202], [-7.488, 1.375, 18.241], [-11.935, 1.105, 19.44], [-10.673, 4.883, 19.575], [-9.452, 2.15, 19.631], [-14.483, 0.08, 19.329], [-13.226, 3.878, 19.424], [-2.888, 1.763, 19.465], [-1.573, 5.614, 19.382], [-0.356, 2.856, 19.46], [-5.5, 0.603, 19.62], [-4.165, 4.474, 19.506], [-8.061, 6.045, 19.598], [-6.81, 3.347, 19.638]]}}, {"contact_face": "(100)", "contact_strains_percent": [4.2, -5.5], "area_angstrom2": 89.7, "formula": "Ga44Ni58Si105", "electron_barrier_eV": 0.57, "hole_barrier_eV": 0.55, "interface_energy_J_per_m2": 0.41, "depth_of_the_deepest_atom_whose_bonding_differs_from_the_bulks_angstrom": 3.9, "k_mesh": [4, 2, 1], "largest_force_eV_per_angstrom": 0.057, "relaxation_settled": true, "thickest_mixed_layer_angstrom": 1.4, "contact_atoms": 102, "contact_atoms_over_3.6_angstrom_from_the_semiconductors": 55, "structure_from_the_learned_potential": {"lattice_angstrom": [[0.0, 6.662, 0.0], [-13.463, -3.331, 0.0], [-5.856, 1.574, 36.429]], "species": ["Ni", "Ni", "Ni", "Ni", "Ni", "Ni", "Ni", "Ni", "Ni", "Ni", "Ni", "Ga", "Ga", "Ga", "Ga", "Ga", "Ga", "Ga", "Ga", "Ga", "Ga", "Ga", "Ni", "Ni", "Ni", "Ni", "Ni", "Ni", "Ni", "Ni", "Ni", "Si", "Ni", "Si", "Si", "Si", "Si", "Si", "Si", "Si", "Ni", "Ni", "Si", "Si", "Si", "Si", "Si", "Si", "Si", "Si", "Si", "Si", "Si", "Si", "Si", "Si", "Si", "Si", "Si", "Si", "Si", "Si", "Si", "Si", "Si", "Si", "Si", "Si", "Si", "Si", "Si", "Si", "Si", "Si", "Si", "Si", "Si", "Si", "Si", "Si", "Si", "Si", "Si", "Si", "Si", "Si", "Si", "Si", "Si", "Si", "Si", "Si", "Si", "Si", "Si", "Si", "Si", "Si", "Si", "Si", "Si", "Si", "Si", "Si", "Si", "Si", "Si", "Si", "Si", "Si", "Si", "Si", "Si", "Si", "Si", "Si", "Si", "Si", "Si", "Si", "Si", "Si", "Si", "Si", "Si", "Si", "Si", "Si", "Si", "Si", "Ni", "Si", "Si", "Si", "Si", "Ni", "Ni", "Ni", "Si", "Si", "Ni", "Ni", "Si", "Si", "Ni", "Si", "Ni", "Ni", "Ni", "Ni", "Ni", "Ni", "Ga", "Ga", "Ga", "Ga", "Ga", "Ga", "Ga", "Ga", "Ga", "Ga", "Ga", "Ni", "Ni", "Ni", "Ni", "Ni", "Ni", "Ni", "Ni", "Ni", "Ni", "Ni", "Ga", "Ga", "Ga", "Ga", "Ga", "Ga", "Ga", "Ga", "Ga", "Ga", "Ga", "Ni", "Ni", "Ni", "Ni", "Ni", "Ni", "Ni", "Ni", "Ni", "Ni", "Ni", "Ga", "Ga", "Ga", "Ga", "Ga", "Ga", "Ga", "Ga", "Ga", "Ga", "Ga"], "cartesian_positions_angstrom": [[-2.323, 2.543, -14.923], [-7.184, 0.09, -14.815], [-12.07, -2.218, -14.885], [-1.093, -0.124, -14.915], [-6.057, 4.115, -14.762], [-10.842, 1.758, -14.696], [-8.474, 2.972, -14.697], [-13.331, 0.567, -14.744], [-3.589, 5.28, -14.735], [-4.775, 1.193, -14.75], [-9.531, -1.003, -14.535], [-0.419, 1.905, -13.52], [-6.628, 2.113, -13.404], [-12.825, 2.569, -13.374], [-4.15, 3.067, -13.376], [-10.341, 3.759, -13.278], [-11.498, -0.144, -13.262], [-5.367, -0.69, -13.247], [-1.798, 4.568, -13.287], [-2.838, 0.582, -13.269], [-9.033, 1.075, -13.138], [-7.76, 4.763, -12.966], [-9.655, -0.76, -11.653], [-13.431, 0.814, -11.661], [-11.318, 2.183, -11.584], [-3.777, 4.483, -11.604], [-11.981, -1.923, -11.555], [-5.72, 1.095, -11.468], [-1.915, 6.064, -11.254], [-7.658, 2.765, -11.316], [-3.326, 1.912, -11.237], [-0.962, 1.617, -11.23], [-6.129, -1.373, -11.146], [-7.717, 0.287, -10.81], [-9.832, 3.662, -10.734], [-5.417, 3.169, -10.661], [-4.106, -0.184, -10.573], [-13.195, 2.943, -10.528], [-11.484, 0.128, -10.523], [-1.955, 3.738, -10.516], [-9.5, 1.438, -9.953], [-8.151, -1.847, -9.764], [-7.735, 0.019, -8.347], [-9.595, 3.335, -8.332], [-5.699, 3.282, -8.3], [-3.864, -0.034, -8.242], [-13.419, 3.267, -8.216], [-11.559, -0.033, -8.194], [-1.92, 3.348, -8.205], [-7.634, 4.395, -7.51], [-1.912, 1.087, -7.5], [-9.627, 1.091, -7.479], [-5.79, 1.079, -7.475], [-11.51, -2.261, -7.456], [-3.842, 4.426, -7.427], [-13.459, 1.082, -7.411], [-7.693, 4.442, -5.104], [-3.846, 4.442, -5.104], [-5.77, 1.11, -5.104], [0.0, 4.442, -5.104], [-1.923, 1.11, -5.104], [-9.616, 1.11, -5.104], [-11.539, -2.221, -5.104], [-5.77, -1.11, -4.318], [-1.923, 5.552, -4.318], [-3.846, 2.221, -4.318], [-11.539, 2.221, -4.318], [0.0, 2.221, -4.318], [-7.693, 2.221, -4.318], [-9.616, -1.11, -4.318], [-5.77, -1.11, -1.963], [-1.923, 5.552, -1.963], [-3.846, 2.221, -1.963], [-11.539, 2.221, -1.963], [0.0, 2.221, -1.963], [-7.693, 2.221, -1.963], [-9.616, -1.11, -1.963], [-3.846, 0.0, -1.178], [0.0, 6.662, -1.178], [-1.923, 3.331, -1.178], [-9.616, 3.331, -1.178], [-11.539, 0.0, -1.178], [-5.77, 3.331, -1.178], [-7.693, 0.0, -1.178], [-3.846, 0.0, 1.178], [0.0, 6.662, 1.178], [-1.923, 3.331, 1.178], [-9.616, 3.331, 1.178], [-11.539, 0.0, 1.178], [-5.77, 3.331, 1.178], [-7.693, 0.0, 1.178], [-1.923, 1.11, 1.963], [-11.539, -2.221, 1.963], [0.0, 4.442, 1.963], [-7.693, 4.442, 1.963], [-9.616, 1.11, 1.963], [-3.846, 4.442, 1.963], [-5.77, 1.11, 1.963], [-1.923, 1.11, 4.318], [-11.539, -2.221, 4.318], [0.0, 4.442, 4.318], [-7.693, 4.442, 4.318], [-9.616, 1.11, 4.318], [-3.846, 4.442, 4.318], [-5.77, 1.11, 4.318], [0.0, 2.221, 5.104], [-9.616, -1.11, 5.104], [-11.539, 2.221, 5.104], [-5.77, -1.11, 5.104], [-7.693, 2.221, 5.104], [-1.923, 5.552, 5.104], [-3.846, 2.221, 5.104], [-1.948, 5.54, 7.41], [-3.863, 2.232, 7.432], [-13.428, -1.065, 7.446], [-7.716, 2.191, 7.481], [-11.488, 2.202, 7.49], [-5.808, -1.115, 7.486], [-9.606, -1.143, 7.525], [-13.473, -3.326, 8.056], [-3.854, 0.01, 8.157], [-1.933, 3.328, 8.186], [-5.791, 3.306, 8.235], [-11.51, 0.0, 8.345], [-7.712, -0.003, 8.372], [-9.589, 3.3, 8.395], [-0.297, 0.273, 10.301], [-3.765, 0.117, 10.484], [-1.955, 3.386, 10.524], [-5.797, 3.211, 10.584], [-5.83, -1.071, 10.726], [-11.405, 0.066, 10.754], [-7.944, 0.124, 10.775], [-9.455, 3.124, 10.823], [-11.616, -2.361, 11.194], [-1.953, 5.626, 11.436], [-3.863, 2.262, 11.461], [-0.102, 2.335, 11.514], [-13.401, 1.199, 11.687], [-4.008, 4.573, 11.751], [-9.56, -1.351, 11.727], [-7.511, 2.252, 11.814], [-5.702, 0.892, 11.883], [-7.467, 4.54, 11.925], [-9.726, 1.108, 11.872], [-1.927, 1.21, 11.983], [-13.299, 3.268, 12.459], [-2.074, 3.524, 12.855], [-10.712, 3.128, 12.941], [-3.57, 0.052, 13.041], [-11.678, -1.085, 13.107], [-5.739, -1.19, 13.211], [-8.715, 2.05, 14.055], [-11.183, 1.035, 14.086], [-1.401, 5.822, 14.158], [-6.467, 3.363, 14.216], [-0.168, 3.026, 14.21], [-9.84, -1.772, 14.342], [-3.893, 4.473, 14.343], [-7.622, -0.536, 14.437], [-2.744, 1.857, 14.456], [-5.259, 0.795, 14.508], [-12.425, -2.906, 14.555], [-1.944, 3.872, 15.61], [-10.502, 2.796, 15.703], [-3.238, -0.155, 15.74], [-11.826, -0.788, 15.744], [-7.063, 1.543, 15.891], [-5.72, -1.403, 15.844], [-9.388, 0.268, 15.862], [-4.624, 2.672, 15.897], [-13.028, 1.729, 15.841], [-8.18, 4.084, 15.921], [-0.84, 1.152, 15.942], [-8.832, 2.195, 17.366], [-7.544, -0.553, 17.266], [-6.368, 3.428, 17.368], [-11.236, 1.001, 17.302], [-10.06, -1.768, 17.203], [-0.228, 3.125, 17.265], [-12.418, -2.977, 17.241], [-2.688, 1.916, 17.261], [-1.424, 5.798, 17.226], [-5.088, 0.646, 17.256], [-3.837, 4.608, 17.235], [-9.405, 0.146, 18.71], [-8.25, 4.212, 18.749], [-6.922, 1.38, 18.718], [-11.867, -1.052, 18.705], [-10.689, 2.966, 18.786], [-0.833, 1.127, 18.714], [-13.1, 1.742, 18.758], [-3.215, -0.119, 18.719], [-2.046, 3.907, 18.737], [-5.676, -1.253, 18.732], [-4.455, 2.699, 18.729], [-8.809, 2.147, 20.142], [-7.571, -0.535, 20.191], [-6.325, 3.44, 20.121], [-11.241, 0.911, 20.153], [-10.073, -1.757, 20.226], [-0.248, 3.097, 20.202], [-12.502, -2.963, 20.242], [-2.628, 1.92, 20.184], [-1.436, 5.841, 20.27], [-5.05, 0.685, 20.155], [-3.836, 4.666, 20.261]]}, "structure_relaxed_in_r2scan": {"lattice_angstrom": [[0.0, 6.662, 0.0], [-13.463, -3.331, 0.0], [-5.854, 1.587, 36.402]], "species": ["Ni", "Ni", "Ni", "Ni", "Ni", "Ni", "Ni", "Ni", "Ni", "Ni", "Ni", "Ga", "Ga", "Ga", "Ga", "Ga", "Ga", "Ga", "Ga", "Ga", "Ga", "Ga", "Ni", "Ni", "Ni", "Ni", "Ni", "Ni", "Ni", "Ni", "Ni", "Si", "Ni", "Si", "Si", "Si", "Si", "Si", "Si", "Si", "Ni", "Ni", "Si", "Si", "Si", "Si", "Si", "Si", "Si", "Si", "Si", "Si", "Si", "Si", "Si", "Si", "Si", "Si", "Si", "Si", "Si", "Si", "Si", "Si", "Si", "Si", "Si", "Si", "Si", "Si", "Si", "Si", "Si", "Si", "Si", "Si", "Si", "Si", "Si", "Si", "Si", "Si", "Si", "Si", "Si", "Si", "Si", "Si", "Si", "Si", "Si", "Si", "Si", "Si", "Si", "Si", "Si", "Si", "Si", "Si", "Si", "Si", "Si", "Si", "Si", "Si", "Si", "Si", "Si", "Si", "Si", "Si", "Si", "Si", "Si", "Si", "Si", "Si", "Si", "Si", "Si", "Si", "Si", "Si", "Si", "Si", "Si", "Si", "Si", "Si", "Ni", "Si", "Si", "Si", "Si", "Ni", "Ni", "Ni", "Si", "Si", "Ni", "Ni", "Si", "Si", "Ni", "Si", "Ni", "Ni", "Ni", "Ni", "Ni", "Ni", "Ga", "Ga", "Ga", "Ga", "Ga", "Ga", "Ga", "Ga", "Ga", "Ga", "Ga", "Ni", "Ni", "Ni", "Ni", "Ni", "Ni", "Ni", "Ni", "Ni", "Ni", "Ni", "Ga", "Ga", "Ga", "Ga", "Ga", "Ga", "Ga", "Ga", "Ga", "Ga", "Ga", "Ni", "Ni", "Ni", "Ni", "Ni", "Ni", "Ni", "Ni", "Ni", "Ni", "Ni", "Ga", "Ga", "Ga", "Ga", "Ga", "Ga", "Ga", "Ga", "Ga", "Ga", "Ga"], "cartesian_positions_angstrom": [[-2.354, 2.493, -14.939], [-7.178, 0.082, -14.805], [-12.068, -2.232, -14.851], [-1.118, -0.148, -14.904], [-6.071, 4.157, -14.734], [-10.856, 1.756, -14.645], [-8.472, 2.991, -14.664], [-13.37, 0.593, -14.678], [-3.614, 5.254, -14.673], [-4.778, 1.189, -14.718], [-9.543, -0.962, -14.507], [-0.451, 1.889, -13.528], [-6.632, 2.125, -13.406], [-12.832, 2.59, -13.355], [-4.15, 3.077, -13.393], [-10.323, 3.769, -13.268], [-11.518, -0.158, -13.249], [-5.38, -0.672, -13.221], [-1.804, 4.561, -13.276], [-2.846, 0.581, -13.28], [-9.047, 1.102, -13.127], [-7.756, 4.781, -12.976], [-9.621, -0.761, -11.67], [-13.431, 0.784, -11.669], [-11.282, 2.136, -11.607], [-3.758, 4.511, -11.636], [-11.93, -1.956, -11.549], [-5.697, 1.113, -11.497], [-1.888, 6.119, -11.264], [-7.669, 2.806, -11.329], [-3.3, 1.919, -11.257], [-0.903, 1.655, -11.218], [-6.131, -1.35, -11.096], [-7.695, 0.333, -10.816], [-9.852, 3.65, -10.716], [-5.388, 3.181, -10.663], [-4.096, -0.176, -10.567], [-13.157, 2.94, -10.543], [-11.474, 0.099, -10.521], [-1.952, 3.754, -10.528], [-9.476, 1.429, -9.916], [-8.17, -1.817, -9.769], [-7.742, 0.039, -8.346], [-9.595, 3.343, -8.32], [-5.688, 3.272, -8.288], [-3.873, -0.039, -8.223], [-13.416, 3.259, -8.23], [-11.572, -0.04, -8.197], [-1.925, 3.358, -8.212], [-7.626, 4.394, -7.52], [-1.914, 1.084, -7.512], [-9.646, 1.09, -7.472], [-5.793, 1.075, -7.468], [-11.517, -2.265, -7.453], [-3.842, 4.423, -7.422], [-13.465, 1.079, -7.412], [-7.693, 4.442, -5.104], [-3.846, 4.442, -5.104], [-5.77, 1.11, -5.104], [0.0, 4.442, -5.104], [-1.923, 1.11, -5.104], [-9.616, 1.11, -5.104], [-11.539, -2.221, -5.104], [-5.77, -1.11, -4.318], [-1.923, 5.552, -4.318], [-3.846, 2.221, -4.318], [-11.539, 2.221, -4.318], [0.0, 2.221, -4.318], [-7.693, 2.221, -4.318], [-9.616, -1.11, -4.318], [-5.77, -1.11, -1.963], [-1.923, 5.552, -1.963], [-3.846, 2.221, -1.963], [-11.539, 2.221, -1.963], [0.0, 2.221, -1.963], [-7.693, 2.221, -1.963], [-9.616, -1.11, -1.963], [-3.846, 0.0, -1.178], [0.0, 6.662, -1.178], [-1.923, 3.331, -1.178], [-9.616, 3.331, -1.178], [-11.539, 0.0, -1.178], [-5.77, 3.331, -1.178], [-7.693, 0.0, -1.178], [-3.846, 0.0, 1.178], [0.0, 6.662, 1.178], [-1.923, 3.331, 1.178], [-9.616, 3.331, 1.178], [-11.539, 0.0, 1.178], [-5.77, 3.331, 1.178], [-7.693, 0.0, 1.178], [-1.923, 1.11, 1.963], [-11.539, -2.221, 1.963], [0.0, 4.442, 1.963], [-7.693, 4.442, 1.963], [-9.616, 1.11, 1.963], [-3.846, 4.442, 1.963], [-5.77, 1.11, 1.963], [-1.923, 1.11, 4.318], [-11.539, -2.221, 4.318], [0.0, 4.442, 4.318], [-7.693, 4.442, 4.318], [-9.616, 1.11, 4.318], [-3.846, 4.442, 4.318], [-5.77, 1.11, 4.318], [0.0, 2.221, 5.104], [-9.616, -1.11, 5.104], [-11.539, 2.221, 5.104], [-5.77, -1.11, 5.104], [-7.693, 2.221, 5.104], [-1.923, 5.552, 5.104], [-3.846, 2.221, 5.104], [-1.931, 5.545, 7.41], [-3.853, 2.235, 7.431], [-13.421, -1.07, 7.45], [-7.711, 2.196, 7.476], [-11.471, 2.19, 7.494], [-5.796, -1.11, 7.499], [-9.597, -1.14, 7.525], [-13.451, -3.334, 8.053], [-3.833, 0.014, 8.158], [-1.923, 3.329, 8.183], [-5.783, 3.304, 8.242], [-11.502, -0.017, 8.36], [-7.704, 0.007, 8.374], [-9.58, 3.3, 8.402], [-0.302, 0.244, 10.298], [-3.783, 0.123, 10.488], [-1.968, 3.378, 10.515], [-5.779, 3.216, 10.596], [-5.805, -1.078, 10.737], [-11.369, 0.034, 10.764], [-7.925, 0.124, 10.781], [-9.453, 3.116, 10.823], [-11.596, -2.389, 11.191], [-1.938, 5.635, 11.417], [-3.851, 2.26, 11.47], [-0.078, 2.304, 11.447], [-13.453, 1.149, 11.741], [-3.981, 4.575, 11.745], [-9.543, -1.35, 11.745], [-7.501, 2.252, 11.854], [-5.679, 0.898, 11.88], [-7.457, 4.537, 11.903], [-9.718, 1.1, 11.885], [-1.921, 1.219, 11.956], [-13.289, 3.236, 12.446], [-2.045, 3.523, 12.83], [-10.687, 3.137, 12.957], [-3.547, 0.062, 13.025], [-11.684, -1.038, 13.068], [-5.738, -1.199, 13.217], [-8.718, 2.053, 14.07], [-11.195, 1.052, 14.082], [-1.404, 5.827, 14.169], [-6.477, 3.351, 14.202], [-0.178, 3.022, 14.224], [-9.863, -1.75, 14.352], [-3.89, 4.472, 14.322], [-7.632, -0.545, 14.432], [-2.752, 1.864, 14.444], [-5.27, 0.775, 14.5], [-12.415, -2.874, 14.55], [-1.955, 3.861, 15.613], [-10.5, 2.78, 15.675], [-3.262, -0.162, 15.73], [-11.825, -0.731, 15.717], [-7.082, 1.545, 15.889], [-5.729, -1.437, 15.829], [-9.394, 0.291, 15.837], [-4.644, 2.664, 15.869], [-13.028, 1.749, 15.825], [-8.193, 4.077, 15.92], [-0.849, 1.146, 15.917], [-8.848, 2.2, 17.37], [-7.554, -0.562, 17.247], [-6.383, 3.414, 17.363], [-11.246, 1.014, 17.303], [-10.075, -1.755, 17.188], [-0.235, 3.134, 17.261], [-12.422, -2.966, 17.233], [-2.693, 1.926, 17.249], [-1.427, 5.796, 17.212], [-5.104, 0.638, 17.239], [-3.85, 4.598, 17.227], [-9.404, 0.146, 18.694], [-8.268, 4.224, 18.729], [-6.924, 1.35, 18.697], [-11.884, -1.046, 18.688], [-10.713, 2.976, 18.807], [-0.848, 1.123, 18.706], [-13.11, 1.769, 18.762], [-3.219, -0.109, 18.667], [-2.062, 3.922, 18.721], [-5.678, -1.267, 18.712], [-4.474, 2.695, 18.728], [-8.82, 2.131, 20.123], [-7.584, -0.546, 20.187], [-6.334, 3.434, 20.113], [-11.239, 0.919, 20.139], [-10.09, -1.74, 20.21], [-0.265, 3.115, 20.185], [-12.511, -2.935, 20.244], [-2.638, 1.921, 20.176], [-1.451, 5.857, 20.267], [-5.057, 0.674, 20.15], [-3.859, 4.687, 20.268]]}}, {"contact_face": "(210)", "contact_strains_percent": [3.5, 0.2], "area_angstrom2": 76.9, "formula": "Ga36Ni44Si95", "electron_barrier_eV": 0.52, "hole_barrier_eV": 0.6, "interface_energy_J_per_m2": 0.47, "k_mesh": [4, 2, 1], "largest_force_eV_per_angstrom": 0.069, "relaxation_settled": true, "thickest_mixed_layer_angstrom": 0.8, "contact_atoms": 80, "contact_atoms_over_3.6_angstrom_from_the_semiconductors": 44, "structure_from_the_learned_potential": {"lattice_angstrom": [[0.0, 6.662, 0.0], [-11.539, 0.0, 0.0], [3.362, -0.816, 36.944]], "species": ["Ga", "Ga", "Ga", "Ga", "Ni", "Ni", "Ni", "Ni", "Ga", "Ga", "Ga", "Ga", "Ni", "Ni", "Ni", "Ga", "Ga", "Ga", "Ga", "Ni", "Ni", "Ni", "Si", "Ni", "Si", "Ni", "Si", "Ni", "Si", "Si", "Ni", "Si", "Si", "Si", "Si", "Si", "Si", "Si", "Si", "Si", "Si", "Si", "Si", "Si", "Si", "Si", "Si", "Si", "Si", "Si", "Si", "Si", "Si", "Si", "Si", "Si", "Si", "Si", "Si", "Si", "Si", "Si", "Si", "Si", "Si", "Si", "Si", "Si", "Si", "Si", "Si", "Si", "Si", "Si", "Si", "Si", "Si", "Si", "Si", "Si", "Si", "Si", "Si", "Si", "Si", "Si", "Si", "Si", "Si", "Si", "Si", "Si", "Si", "Si", "Si", "Si", "Si", "Si", "Si", "Si", "Si", "Si", "Si", "Si", "Si", "Si", "Si", "Si", "Si", "Si", "Si", "Si", "Si", "Si", "Si", "Ni", "Si", "Si", "Si", "Ni", "Ni", "Si", "Si", "Ni", "Si", "Ni", "Ni", "Ga", "Ga", "Ga", "Ga", "Ni", "Ni", "Ni", "Ni", "Ga", "Ga", "Ga", "Ga", "Ni", "Ni", "Ni", "Ni", "Ga", "Ga", "Ga", "Ga", "Ni", "Ni", "Ni", "Ni", "Ga", "Ga", "Ga", "Ga", "Ni", "Ni", "Ni", "Ni", "Ga", "Ga", "Ga", "Ga", "Ni", "Ni", "Ni", "Ni", "Ga", "Ga", "Ga", "Ga", "Ni", "Ni", "Ni", "Ni"], "cartesian_positions_angstrom": [[-0.464, 0.042, -15.897], [-3.362, 0.042, -15.89], [-9.131, -0.004, -15.869], [-6.268, 0.001, -15.854], [-1.952, 2.065, -15.348], [-7.666, 1.962, -15.412], [-10.508, 2.131, -15.304], [-4.886, 2.096, -15.303], [-6.384, 4.08, -14.701], [-9.01, 4.082, -14.686], [-3.346, 3.934, -14.431], [-0.51, 3.923, -14.404], [-10.593, 5.849, -14.001], [-4.794, 5.857, -13.997], [-1.902, 5.954, -13.976], [-0.472, 1.29, -13.55], [-9.033, 1.178, -13.545], [-3.392, 1.298, -13.506], [-6.232, 1.147, -13.413], [-10.089, 3.296, -12.741], [-5.322, 3.382, -12.744], [-3.324, 4.758, -12.002], [-9.727, 5.512, -11.913], [-0.438, 4.738, -11.912], [-5.585, 5.618, -11.879], [-7.604, 2.092, -11.732], [-1.893, 6.45, -11.731], [-7.617, 4.585, -11.607], [-0.168, 2.27, -11.383], [-3.814, 2.313, -11.327], [-9.754, 1.093, -11.281], [-7.724, 0.05, -10.771], [-9.208, 3.253, -10.608], [-6.04, 3.198, -10.612], [-1.947, 3.529, -10.563], [-3.938, 0.045, -10.535], [-11.454, 6.554, -10.451], [-7.679, 6.654, -8.354], [-9.591, 3.347, -8.274], [-5.779, 3.335, -8.27], [-1.92, 3.375, -8.232], [-3.857, 6.657, -8.21], [-11.533, 6.653, -8.148], [-9.577, 1.117, -7.477], [-7.686, 4.465, -7.471], [-5.79, 1.11, -7.474], [-1.933, 1.133, -7.461], [-3.856, 4.439, -7.455], [-11.522, 4.429, -7.442], [-5.77, 1.11, -5.104], [-7.693, 4.442, -5.104], [-1.923, 1.11, -5.104], [-3.846, 4.442, -5.104], [-9.616, 1.11, -5.104], [0.0, 4.442, -5.104], [-3.846, 2.221, -4.318], [-5.77, 5.552, -4.318], [0.0, 2.221, -4.318], [-1.923, 5.552, -4.318], [-7.693, 2.221, -4.318], [-9.616, 5.552, -4.318], [-3.846, 2.221, -1.963], [-5.77, 5.552, -1.963], [0.0, 2.221, -1.963], [-1.923, 5.552, -1.963], [-7.693, 2.221, -1.963], [-9.616, 5.552, -1.963], [-1.923, 3.331, -1.178], [-3.846, 6.662, -1.178], [-9.616, 3.331, -1.178], [0.0, 6.662, -1.178], [-5.77, 3.331, -1.178], [-7.693, 6.662, -1.178], [-1.923, 3.331, 1.178], [-3.846, 6.662, 1.178], [-9.616, 3.331, 1.178], [0.0, 6.662, 1.178], [-5.77, 3.331, 1.178], [-7.693, 6.662, 1.178], [0.0, 4.442, 1.963], [-1.923, 1.11, 1.963], [-7.693, 4.442, 1.963], [-9.616, 1.11, 1.963], [-3.846, 4.442, 1.963], [-5.77, 1.11, 1.963], [0.0, 4.442, 4.318], [-1.923, 1.11, 4.318], [-7.693, 4.442, 4.318], [-9.616, 1.11, 4.318], [-3.846, 4.442, 4.318], [-5.77, 1.11, 4.318], [-9.616, 5.552, 5.104], [0.0, 2.221, 5.104], [-5.77, 5.552, 5.104], [-7.693, 2.221, 5.104], [-1.923, 5.552, 5.104], [-3.846, 2.221, 5.104], [-5.775, 5.559, 7.443], [-1.917, 5.562, 7.461], [-9.635, 5.563, 7.46], [-3.852, 2.222, 7.47], [-7.701, 2.22, 7.47], [-11.544, 2.196, 7.479], [-9.625, 3.346, 8.222], [-1.926, 3.346, 8.222], [-5.777, 3.348, 8.209], [-3.856, 6.652, 8.236], [-7.694, 6.65, 8.236], [-0.007, 6.639, 8.328], [-5.78, 3.34, 10.537], [-1.852, 3.386, 10.561], [-9.706, 3.382, 10.561], [-7.694, 6.471, 10.578], [-3.867, 6.476, 10.58], [-0.012, 6.53, 10.732], [-0.012, 2.168, 11.316], [-5.782, 1.158, 11.463], [-2.055, 1.16, 11.583], [-9.511, 1.159, 11.584], [-9.611, 5.492, 11.65], [-1.949, 5.492, 11.655], [-3.863, 4.205, 11.697], [-7.698, 4.203, 11.704], [-5.78, 5.487, 11.838], [-11.548, 4.378, 12.174], [-7.63, 0.349, 12.812], [-3.93, 0.359, 12.82], [-11.546, 2.171, 13.646], [-5.766, 2.371, 13.583], [-8.668, 2.382, 13.626], [-2.878, 2.386, 13.633], [-4.218, 4.437, 13.915], [-7.327, 4.425, 13.922], [-10.195, 4.357, 14.127], [-1.346, 4.36, 14.13], [-5.777, 6.265, 14.47], [-11.536, 6.322, 14.762], [-2.737, 6.281, 14.722], [-8.806, 6.277, 14.725], [-7.209, 1.444, 15.389], [-4.343, 1.44, 15.404], [-10.126, 1.644, 15.55], [-1.418, 1.646, 15.552], [-5.78, 3.568, 15.887], [-8.644, 3.585, 15.987], [-2.906, 3.591, 15.977], [-11.53, 3.609, 16.065], [-4.367, 5.5, 16.554], [-7.202, 5.496, 16.55], [-10.092, 5.536, 16.71], [-1.432, 5.529, 16.688], [-2.913, 0.782, 17.296], [-5.777, 0.762, 17.255], [-8.629, 0.791, 17.297], [-11.543, 0.806, 17.361], [-4.363, 2.79, 17.812], [-7.21, 2.78, 17.836], [-10.067, 2.787, 17.948], [-1.454, 2.809, 17.917], [-2.9, 4.73, 18.493], [-5.802, 4.722, 18.462], [-8.642, 4.727, 18.538], [-11.514, 4.73, 18.578], [-4.356, -0.059, 19.16], [-7.2, -0.002, 19.172], [-10.069, 0.04, 19.181], [-1.47, -0.004, 19.183], [-2.9, 1.984, 19.719], [-5.774, 1.976, 19.71], [-8.617, 1.996, 19.796], [-11.574, 2.006, 19.801], [-4.35, 3.919, 20.297], [-7.217, 3.936, 20.397], [-10.08, 3.886, 20.491], [-1.446, 3.955, 20.405]]}, "structure_relaxed_in_r2scan": {"lattice_angstrom": [[0.0, 6.662, 0.0], [-11.539, 0.0, 0.0], [3.335, -0.827, 36.933]], "species": ["Ga", "Ga", "Ga", "Ga", "Ni", "Ni", "Ni", "Ni", "Ga", "Ga", "Ga", "Ga", "Ni", "Ni", "Ni", "Ga", "Ga", "Ga", "Ga", "Ni", "Ni", "Ni", "Si", "Ni", "Si", "Ni", "Si", "Ni", "Si", "Si", "Ni", "Si", "Si", "Si", "Si", "Si", "Si", "Si", "Si", "Si", "Si", "Si", "Si", "Si", "Si", "Si", "Si", "Si", "Si", "Si", "Si", "Si", "Si", "Si", "Si", "Si", "Si", "Si", "Si", "Si", "Si", "Si", "Si", "Si", "Si", "Si", "Si", "Si", "Si", "Si", "Si", "Si", "Si", "Si", "Si", "Si", "Si", "Si", "Si", "Si", "Si", "Si", "Si", "Si", "Si", "Si", "Si", "Si", "Si", "Si", "Si", "Si", "Si", "Si", "Si", "Si", "Si", "Si", "Si", "Si", "Si", "Si", "Si", "Si", "Si", "Si", "Si", "Si", "Si", "Si", "Si", "Si", "Si", "Si", "Si", "Ni", "Si", "Si", "Si", "Ni", "Ni", "Si", "Si", "Ni", "Si", "Ni", "Ni", "Ga", "Ga", "Ga", "Ga", "Ni", "Ni", "Ni", "Ni", "Ga", "Ga", "Ga", "Ga", "Ni", "Ni", "Ni", "Ni", "Ga", "Ga", "Ga", "Ga", "Ni", "Ni", "Ni", "Ni", "Ga", "Ga", "Ga", "Ga", "Ni", "Ni", "Ni", "Ni", "Ga", "Ga", "Ga", "Ga", "Ni", "Ni", "Ni", "Ni", "Ga", "Ga", "Ga", "Ga", "Ni", "Ni", "Ni", "Ni"], "cartesian_positions_angstrom": [[-0.428, 0.069, -15.873], [-3.357, 0.066, -15.886], [-9.1, 0.01, -15.864], [-6.246, 0.022, -15.876], [-1.934, 2.074, -15.322], [-7.638, 1.975, -15.425], [-10.489, 2.205, -15.296], [-4.867, 2.152, -15.308], [-6.367, 4.075, -14.717], [-8.979, 4.071, -14.681], [-3.328, 3.961, -14.414], [-0.52, 3.955, -14.374], [-10.508, 5.816, -13.971], [-4.828, 5.836, -14.008], [-1.898, 6.024, -13.964], [-0.395, 1.283, -13.533], [-8.976, 1.211, -13.593], [-3.422, 1.309, -13.5], [-6.226, 1.159, -13.459], [-10.155, 3.276, -12.758], [-5.329, 3.399, -12.726], [-3.342, 4.799, -12.015], [-9.726, 5.451, -11.872], [-0.45, 4.732, -11.887], [-5.61, 5.638, -11.891], [-7.58, 2.046, -11.699], [-1.885, 6.461, -11.713], [-7.611, 4.572, -11.596], [-0.211, 2.252, -11.34], [-3.824, 2.32, -11.299], [-9.807, 1.068, -11.414], [-7.75, 0.034, -10.744], [-9.205, 3.182, -10.621], [-6.042, 3.163, -10.594], [-1.977, 3.565, -10.562], [-3.93, 0.052, -10.543], [-11.464, 6.547, -10.44], [-7.693, 6.64, -8.338], [-9.604, 3.336, -8.286], [-5.778, 3.337, -8.259], [-1.928, 3.382, -8.236], [-3.863, 6.663, -8.214], [-11.541, 6.654, -8.139], [-9.585, 1.107, -7.475], [-7.695, 4.449, -7.467], [-5.799, 1.101, -7.473], [-1.941, 1.136, -7.466], [-3.858, 4.444, -7.451], [-11.528, 4.425, -7.444], [-5.77, 1.11, -5.104], [-7.693, 4.442, -5.104], [-1.923, 1.11, -5.104], [-3.846, 4.442, -5.104], [-9.616, 1.11, -5.104], [0.0, 4.442, -5.104], [-3.846, 2.221, -4.318], [-5.77, 5.552, -4.318], [0.0, 2.221, -4.318], [-1.923, 5.552, -4.318], [-7.693, 2.221, -4.318], [-9.616, 5.552, -4.318], [-3.846, 2.221, -1.963], [-5.77, 5.552, -1.963], [0.0, 2.221, -1.963], [-1.923, 5.552, -1.963], [-7.693, 2.221, -1.963], [-9.616, 5.552, -1.963], [-1.923, 3.331, -1.178], [-3.846, 6.662, -1.178], [-9.616, 3.331, -1.178], [0.0, 6.662, -1.178], [-5.77, 3.331, -1.178], [-7.693, 6.662, -1.178], [-1.923, 3.331, 1.178], [-3.846, 6.662, 1.178], [-9.616, 3.331, 1.178], [0.0, 6.662, 1.178], [-5.77, 3.331, 1.178], [-7.693, 6.662, 1.178], [0.0, 4.442, 1.963], [-1.923, 1.11, 1.963], [-7.693, 4.442, 1.963], [-9.616, 1.11, 1.963], [-3.846, 4.442, 1.963], [-5.77, 1.11, 1.963], [0.0, 4.442, 4.318], [-1.923, 1.11, 4.318], [-7.693, 4.442, 4.318], [-9.616, 1.11, 4.318], [-3.846, 4.442, 4.318], [-5.77, 1.11, 4.318], [-9.616, 5.552, 5.104], [0.0, 2.221, 5.104], [-5.77, 5.552, 5.104], [-7.693, 2.221, 5.104], [-1.923, 5.552, 5.104], [-3.846, 2.221, 5.104], [-5.773, 5.563, 7.439], [-1.911, 5.566, 7.463], [-9.638, 5.566, 7.464], [-3.846, 2.228, 7.473], [-7.698, 2.227, 7.472], [-11.541, 2.199, 7.488], [-9.623, 3.35, 8.232], [-1.919, 3.351, 8.231], [-5.773, 3.354, 8.212], [-3.857, 6.651, 8.234], [-7.692, 6.651, 8.234], [-0.006, 6.64, 8.351], [-5.775, 3.338, 10.546], [-1.862, 3.38, 10.572], [-9.685, 3.373, 10.575], [-7.675, 6.494, 10.573], [-3.881, 6.498, 10.574], [-0.012, 6.56, 10.766], [-0.01, 2.186, 11.33], [-5.779, 1.152, 11.422], [-2.068, 1.164, 11.525], [-9.503, 1.158, 11.536], [-9.593, 5.499, 11.64], [-1.967, 5.499, 11.652], [-3.854, 4.216, 11.694], [-7.7, 4.219, 11.693], [-5.776, 5.46, 11.841], [-11.546, 4.402, 12.13], [-7.617, 0.372, 12.786], [-3.938, 0.379, 12.791], [-11.53, 2.19, 13.656], [-5.762, 2.323, 13.564], [-8.688, 2.378, 13.596], [-2.854, 2.376, 13.597], [-4.201, 4.411, 13.926], [-7.339, 4.398, 13.922], [-10.21, 4.368, 14.136], [-1.324, 4.364, 14.133], [-5.776, 6.25, 14.446], [-11.537, 6.337, 14.754], [-2.732, 6.276, 14.677], [-8.808, 6.275, 14.679], [-7.23, 1.434, 15.372], [-4.324, 1.445, 15.397], [-10.106, 1.617, 15.553], [-1.427, 1.631, 15.534], [-5.79, 3.531, 15.867], [-8.641, 3.562, 15.977], [-2.902, 3.57, 15.967], [-11.524, 3.587, 16.061], [-4.38, 5.479, 16.514], [-7.196, 5.478, 16.495], [-10.078, 5.525, 16.694], [-1.431, 5.507, 16.66], [-2.916, 0.768, 17.271], [-5.787, 0.76, 17.227], [-8.612, 0.781, 17.29], [-11.545, 0.8, 17.349], [-4.375, 2.785, 17.811], [-7.222, 2.785, 17.86], [-10.058, 2.79, 17.964], [-1.439, 2.818, 17.924], [-2.906, 4.729, 18.472], [-5.813, 4.723, 18.436], [-8.64, 4.738, 18.533], [-11.507, 4.738, 18.574], [-4.374, -0.072, 19.121], [-7.193, 0.004, 19.179], [-10.06, 0.052, 19.167], [-1.473, -0.004, 19.15], [-2.906, 1.984, 19.699], [-5.78, 1.976, 19.701], [-8.622, 2.0, 19.808], [-11.566, 2.008, 19.804], [-4.363, 3.918, 20.278], [-7.218, 3.962, 20.391], [-10.067, 3.899, 20.51], [-1.448, 3.967, 20.396]]}}], "notes_on_the_results": {"notes": ["in 1 of its 4 cells the two crystals have mixed, so the interface isn't abrupt: the barrier there is that of the mixed layer found, and not of the contact's own crystal and face, and the interface energy includes the heat of that reaction, as far as this thin cell and short search let it go", "the search could add or remove atoms at the chemical potentials given, as if from a reservoir, and the interface energy includes what that gained; had the two crystals been their only source, with pure elements left over, the same cells would give 0.85 J/m², or less if those elements reacted in turn"]}, "run_times": ["structure search with the learned potential PET-MAD, 8 runs (90 to 233 atoms): 688 to 1,401 s each on 16 vCPUs (AMD EPYC, Intel Xeon).", "r²SCAN relaxation in our DFT code, 4 runs (175 to 233 atoms): 130 to 276 s each on 16 vCPUs (AMD EPYC).", "r²SCAN single point in our DFT code (183 atoms): 1,348 s on 16 vCPUs (AMD EPYC).", "r²SCAN single point in our DFT code (233 atoms): 148 s on 60 vCPUs (AMD EPYC).", "r²SCAN single point in our DFT code, 2 runs (175 to 207 atoms): 112 to 228 s each on 16 vCPUs (AMD EPYC)."]}